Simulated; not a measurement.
{"formula": "RuPtAs6", "space_group": "C2/m", "property": "Mössbauer parameters", "of": {"nucleus": "99Ru"}, "method": {"name": "r²SCAN", "program": "dft", "known_error": "In our tests its isomer shifts missed 11 measured ones by 0.06 mm/s on average, of a range of 1.9."}, "notes": ["The parameters are for atoms at rest. Velocities are for the γ ray of 89.4 keV. The coupling is eQVzz, for the excited level's tabulated quadrupole moment Q of +231 mb (Stone, IAEA, INDC(NDS)-0833, 2021).", "The isomer shift is against Ru metal, from the density at the nucleus by a straight line that is fitted to the measured shifts of 11 sites. Four of those are complex ions, which we calculated in salts of our own choice. We haven't compared this nucleus's calculated couplings with measured ones.", "Spin–orbit coupling is left out, which can move the gradients at and beside Pt. In our tests it moved some heavy elements' by next to nothing, and Bi's in Bi₂Se₃ by over half."], "caution": "The crystal's structure or ground state is in some doubt; see the notes after the results.", "values": {"sites": {"Ru": {"isomer_shift_mm_per_s": -0.35, "quadrupole_coupling_mm_per_s": -0.1, "Vzz_1e21_V_per_m2": -1.33, "asymmetry": 0.53, "Vzz_axis": "at 74° to its shortest bond (to As)"}}}, "structure": {"cell": {"a": 12.077, "b": 8.547, "c": 8.543, "beta": 134.94}, "sites": [["Ru", "4e", 0.25, 0.25, 0], ["Pt", "4f", 0.25, 0.25, 0.5], ["As", "4i", 0.1454, 0, 0.5023], ["As", "4i", 0.1584, 0, 0.8053], ["As", "8j", 0.0051, 0.3549, 0.6562], ["As", "8j", 0.1449, 0.1513, 0.1401]], "relaxed_in": "r²SCAN", "starting_structure": "a guess, made by putting other elements into another crystal's structure, and relaxing or resizing it with learned potentials"}, "ground_state": {"method": "r²SCAN", "program": "dft", "energy_above_hull_meV_per_atom": 0, "magnetic_order": "none"}, "notes_on_the_results": {"notes": ["By Löwdin's projections, Ru's d orbitals hold 7.47 electrons, and dxy + dx²−y² − (dxz + dyz)/2 − dz² is −0.07, with z along the axis of Vzz. These counts move charge from anions to cations, so they compare only between sites with like neighbours, and to about 0.03 electron. A positive imbalance makes Vzz more positive, but uneven p orbitals, which aren't counted, often outweigh it.", "The remaining notes are on the crystal's structure and ground state.", "The ground state's bands, in r²SCAN, touch or overlap only slightly, and that functional can close a real gap."]}, "run_times": {"this_property": ["r²SCAN single point with electric field gradients, 2 runs (16 atoms): 20 s (256 k-points) and 37 s (648 k-points) on 16 vCPUs (AMD EPYC).", "r²SCAN single point (16 atoms, 256 k-points): 27 s on 16 vCPUs (AMD EPYC).", "Together these used 22 vCPU-minutes."]}}